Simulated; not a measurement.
{"material": "amorphous HfSiO₄", "defect": "interstitial B", "method": "These results are calculated by density functional theory, in the hybrid HSE06 unless a key names another functional. The film is modelled by 6 periodic cells, with no surface, which were chosen from 8 for a low energy, a wide gap and few dangling bonds. First the learned potential PET-MAD-S 1.6 quenched them from the melt at about 70 K/ps, with springs to keep hot anions from pairing. r²SCAN then aged each by keeping whichever of over 100 local disturbances lowered it, and r²SCAN+rVV10 relaxed it to zero stress. Plain r²SCAN then relaxed its atoms once more. Each site is a random hollow of a cell. The film only relaxes about the defect, and isn't melted or annealed with it, so an impurity that was there during growth may be bonded otherwise. The search can move the defect by a bond or more, and to another place at each charge. Our plane-wave PAW DFT code relaxed each charge at fixed volume and spin, first in r²SCAN (500 eV) from distorted starts and from the neighbouring charges' structures, and then in HSE06 (450 eV) from the best of those, at Γ. Spin–orbit coupling and zero-point motion are left out. Charged cells have Kumagai and Oba's correction, and vertical levels that of Gake et al., both in our own code, with the film's dielectric constants from perturbation theory in r²SCAN, at Γ in one to three of its cells.", "known_error": "In our tests, mostly on vacancies, H and main-group guests in oxides and nitrides, a site's thermodynamic level in HSE06 moved by 0.05 eV in VASP at the same structures (root mean square), by 0.2 in a cell four times as large, and by 0.2 with 60% more starts, which moved a mean of six sites by 0.1. Most hardly moved, and a few by 1 eV or more. Those starts moved HSE06's vertical levels by 0.4 eV, and formation energies in both HSE06 and r²SCAN by 0.2, apart from two sites in Si₃N₄. Where we compared them, HSE06's gaps of such cells lay from about 1.5 eV under measured ones (SiO₂ and AlN) to about 1 over (Nb₂O₅), so whether a level near an edge is in a real film's gap isn't settled.", "check_against_measurements": "In HSE06, eleven vertical levels in amorphous oxides were 0.9 eV from measured absorption, photoemission and detrapping energies (root mean square), which misses our bar of 0.6, though an absorption also has the attraction that these leave out. The error in a change was 1.2 eV, against 2.1 for predicting none. HSE06's thermodynamic levels in two silicate glasses failed against redox potentials in melts: under 80% of pairs were in order, and changes were worse than predicting none. A melt compensates each charge and these cells don't, and the errors follow the defect's charge, by about 1 eV for each unit.", "definitions": "A level is the Fermi level at which two relaxed charges are equal in energy, whatever barrier lies between them. A vertical level keeps the atoms of its first charge, and has no attraction between electron and hole. Each method's edges are its own highest filled and lowest empty levels of the same cell with nothing added. They can be tail states, and they and the film's own traps can lie on the miscoordinated atoms that a fast quench leaves. U is the level at which a charge gains an electron less that at which it loses one. It is given only at sites where every carrier is on or beside the defect, and the spin on the B changes in both steps with no bond between anions made or broken, so its mean needn't be the difference of the mean levels. A carrier counts as spread if under about half of it lies in a sphere of 15 atoms' volume. So small a cell can't hold a shallow, hydrogen-like state. A state with no unpaired electron is spin-restricted. Each method has its own state of each charge, which is the lowest that it found, except that one with a spread carrier has to be 0.7 eV lower to count, and one with a carrier trapped elsewhere 0.5 eV. Charges that weren't tried can be lower, as the film itself can trap further carriers. A bond is any contact within 0.45 Å of the covalent radii's sum that no third atom bridges at over 80°. Formation energies have the Fermi level at the method's own valence edge, and exchange atoms with α-rhombohedral B. They leave out what the glass itself gained, where undoing the defect shows a gain. If the B held all the change, its formal valence would be the charge. An atom's spin or share is that in its Voronoi cell.", "charges_tried": ["+3", "+2", "+1"], "site": "3 of 6", "place_angstrom": [6.26, 0.66, 3.34], "the_host_cells_atoms_by_number_of_bonds_in_r2scan": {"Hf": {"5": 3, "6": 9, "7": 6}, "O": {"2": 35, "3": 35, "4": 2}, "Si": {"4": 18}}, "structure_before_relaxing_made_from_the_r2scan_host": {"lattice_angstrom": [[11.518, -0.113, 0.34], [-0.113, 11.461, 0.199], [0.34, 0.199, 11.289]], "positions_angstrom": {"Hf1": [7.66, 9.2, 2.18], "Hf2": [6.88, 6.23, 3.73], "Hf3": [9.66, 10.24, 7.6], "Hf4": [7.88, 3.55, 4.8], "Hf5": [10.28, 5.76, 9.98], "Hf6": [1.87, 8.16, 2.47], "Hf7": [10.61, 1.58, 5.61], "Hf8": [9.3, 8.92, 10.45], "Hf9": [7.27, 6.75, 11.38], "Hf10": [7.3, 0.22, 5.04], "Hf11": [2.53, 3.62, 5.85], "Hf12": [1.2, 1.51, 1.29], "Hf13": [2.42, 6.29, 8.42], "Hf14": [11.29, 7.45, 7.28], "Hf15": [5.84, 5.38, 6.86], "Hf16": [1.48, 0.86, 7.5], "Hf17": [9.59, 0.59, 2.69], "Hf18": [4.98, 1.98, 6.75], "O19": [6.54, 9.59, 6.0], "O20": [5.34, 0.03, 6.17], "O21": [5.98, 5.49, 8.83], "O22": [7.21, 1.67, 10.68], "O23": [5.86, 9.75, 2.57], "O24": [10.62, 7.07, 11.47], "O25": [10.53, 7.1, 2.91], "O26": [0.44, 6.56, 8.76], "O27": [6.72, 6.99, 5.91], "O28": [11.37, 9.42, 6.47], "O29": [9.76, 3.47, 5.84], "O30": [6.53, 2.09, 5.36], "O31": [7.47, 4.14, 2.76], "O32": [2.27, 10.68, 8.38], "O33": [4.5, 3.94, 6.6], "O34": [4.78, 9.69, 8.24], "O35": [9.92, 5.5, 7.9], "O36": [4.1, 11.14, 3.84], "O37": [10.92, 6.75, 5.5], "O38": [9.6, 9.0, 1.24], "O39": [0.94, 3.48, 1.36], "O40": [8.79, 10.44, 9.35], "O41": [4.07, 6.64, 6.83], "O42": [8.59, 7.06, 9.86], "O43": [3.47, 5.2, 9.66], "O44": [3.64, 10.18, 10.57], "O45": [4.86, 0.98, 9.79], "O46": [3.94, 9.11, 5.83], "O47": [4.98, 6.28, 3.23], "O48": [0.95, 9.36, 3.75], "O49": [2.9, 8.11, 9.14], "O50": [2.88, 7.24, 4.4], "O51": [5.47, 6.03, 11.29], "O52": [6.28, 4.71, 4.91], "O53": [9.72, 2.86, 8.24], "O54": [4.51, 0.02, 1.01], "O55": [0.67, 8.42, 0.95], "O56": [7.76, 8.18, 4.07], "O57": [0.88, 2.35, 5.79], "O58": [3.36, 9.27, 2.07], "O59": [7.47, 6.99, 1.95], "O60": [11.11, 0.34, 1.5], "O61": [1.78, 7.71, 6.72], "O62": [3.01, 4.6, 4.2], "O63": [3.63, 1.87, 4.95], "O64": [3.06, 2.02, 7.4], "O65": [8.87, 5.54, 4.36], "O66": [5.37, 3.51, 10.48], "O67": [1.83, 4.95, 7.04], "O68": [8.08, 4.77, 0.2], "O69": [8.18, 10.69, 3.71], "O70": [2.5, 6.3, 2.16], "O71": [0.56, 1.94, 8.87], "O72": [9.82, 1.42, 10.4], "O73": [8.67, 0.18, 6.36], "O74": [10.49, 8.63, 8.75], "O75": [10.81, 3.91, 10.33], "O76": [2.63, 1.03, 11.13], "O77": [8.84, 8.62, 6.59], "O78": [10.95, 2.26, 3.45], "O79": [10.83, 11.32, 4.65], "O80": [7.52, 8.84, 11.43], "O81": [8.19, 11.25, 1.25], "O82": [11.07, 0.33, 7.19], "O83": [8.67, 1.66, 4.22], "O84": [1.79, 11.28, 5.4], "O85": [9.98, 4.26, 1.9], "O86": [8.54, 2.22, 1.32], "O87": [6.26, 2.34, 8.23], "O88": [11.47, 4.84, 3.86], "O89": [7.74, 4.32, 6.9], "O90": [2.12, 1.01, 2.9], "Si91": [3.19, 7.68, 5.93], "Si92": [7.57, 8.34, 5.68], "Si93": [10.4, 6.05, 4.17], "Si94": [11.27, 3.71, 2.73], "Si95": [9.3, 4.13, 7.3], "Si96": [10.69, 7.78, 1.45], "Si97": [8.47, 3.89, 1.51], "Si98": [5.95, 2.17, 9.79], "Si99": [3.33, 9.64, 9.08], "Si100": [4.42, 10.41, 2.42], "Si101": [5.05, 9.92, 6.68], "Si102": [5.02, 5.05, 10.07], "Si103": [3.41, 5.94, 3.43], "Si104": [0.46, 10.37, 4.87], "Si105": [4.0, 0.22, 10.91], "Si106": [8.57, 1.3, 11.39], "Si107": [2.99, 0.63, 4.18], "Si108": [10.66, 2.5, 9.55], "B109": [6.26, 0.66, 3.34]}}, "gap_in_hse06_ev": 6.04, "gap_in_r2scan_ev": 4.88, "levels": [{"charges": "+3/+2", "above_valence_edge_in_hse06_ev": 4.42, "below_conduction_edge_in_hse06_ev": 1.61, "above_valence_edge_in_r2scan_ev": 3.55, "notes_on_hse06": ["Here a carrier lies mainly on the film's atoms beyond the defect's first neighbours at charge +2, in a trap that the film has anyway or that the defect made."]}, {"charges": "+2/+1", "above_valence_edge_in_hse06_ev": 2.39, "below_conduction_edge_in_hse06_ev": 3.64, "above_valence_edge_in_r2scan_ev": 1.63, "notes_on_hse06": ["Here a carrier lies mainly on the film's atoms beyond the defect's first neighbours at charge +2, in a trap that the film has anyway or that the defect made."]}, {"charges": "+3/+1", "above_valence_edge_in_hse06_ev": 3.41, "below_conduction_edge_in_hse06_ev": 2.63, "above_valence_edge_in_r2scan_ev": 2.59}], "vertical_levels": [{"from_charge": "+1", "to_charge": "+2", "above_valence_edge_in_hse06_ev": -0.04, "below_conduction_edge_in_hse06_ev": 6.08, "notes_on_hse06": ["Here it lies within the valence band."]}], "states_in_hse06": [{"charge": "+3", "unpaired_electrons": 0, "lowest_of_the_charges_tried_at_fermi_levels": "below 3.41 eV", "formation_energy_in_r2scan_ev": -6.32, "correction_included_in_hse06_ev": 1.76, "bonds_of_the_added_B": "O at 1.34, O at 1.38, O at 1.39 Å", "unpaired_electrons_tried_in_either_method": [0], "starts": {"HSE06": 1, "r²SCAN": 14}, "largest_force_ev_per_angstrom": 0.022, "relaxed_positions_of_atoms_that_moved_over_0.15_angstrom": {"Hf3": [9.83, 10.12, 7.68], "Hf4": [8.28, 3.72, 4.69], "Hf6": [1.93, 8.44, 2.53], "Hf7": [10.5, 1.5, 6.03], "Hf9": [7.14, 6.85, 11.33], "Hf10": [7.3, 0.13, 5.29], "Hf12": [1.07, 1.42, 0.9], "Hf15": [5.88, 5.22, 6.78], "Hf16": [1.56, 0.66, 8.38], "Hf17": [9.43, 0.75, 2.83], "Hf18": [4.81, 1.78, 7.13], "O19": [6.58, 9.52, 6.14], "O20": [5.36, -0.11, 6.55], "O21": [5.98, 5.26, 8.72], "O22": [6.97, 1.37, 10.79], "O23": [5.77, 9.88, 2.19], "O24": [10.69, 7.3, 11.41], "O27": [6.81, 6.88, 5.95], "O29": [10.11, 3.55, 5.83], "O30": [5.83, 1.72, 5.11], "O31": [7.55, 4.3, 2.74], "O32": [2.45, 10.41, 8.61], "O33": [4.46, 3.69, 6.57], "O34": [4.92, 9.32, 8.41], "O36": [4.9, 11.83, 3.57], "O37": [11.13, 6.68, 5.45], "O39": [0.67, 3.29, 1.19], "O40": [9.11, 10.49, 9.45], "O41": [4.09, 6.45, 6.76], "O43": [3.48, 4.92, 9.56], "O44": [3.91, 10.0, 10.7], "O45": [4.7, 1.01, 9.56], "O46": [4.0, 9.05, 5.98], "O47": [4.97, 6.28, 3.42], "O48": [0.55, 9.29, 3.65], "O49": [3.02, 7.83, 9.37], "O51": [5.38, 6.06, 11.11], "O52": [6.48, 4.55, 4.91], "O53": [10.04, 2.73, 8.06], "O54": [4.23, 0.3, 0.86], "O55": [0.72, 8.61, 0.99], "O57": [1.06, 2.22, 5.07], "O58": [3.21, 9.89, 2.6], "O59": [7.28, 7.07, 1.93], "O60": [10.96, 0.45, 1.66], "O61": [1.87, 7.63, 6.87], "O63": [3.52, 1.72, 4.68], "O64": [2.79, 1.79, 7.38], "O65": [9.01, 5.62, 4.35], "O67": [1.72, 4.82, 7.03], "O68": [7.84, 4.87, 0.12], "O69": [8.0, 10.79, 3.87], "O70": [2.59, 6.57, 2.17], "O71": [0.48, 1.96, 9.48], "O72": [9.5, 1.51, 10.33], "O73": [8.85, 0.16, 6.56], "O74": [10.48, 8.45, 8.75], "O75": [10.48, 3.98, 10.25], "O76": [2.39, 0.68, 10.6], "O78": [10.2, 2.64, 3.28], "O79": [10.72, 11.44, 4.81], "O81": [8.17, 11.36, 1.42], "O82": [11.4, 0.34, 7.49], "O83": [8.51, 1.67, 4.67], "O84": [1.69, 11.16, 5.1], "O85": [9.91, 4.5, 1.54], "O86": [8.33, 2.35, 1.28], "O88": [11.5, 4.89, 3.57], "O89": [7.95, 4.15, 6.82], "O90": [1.92, 1.17, 2.65], "Si93": [10.55, 6.11, 4.08], "Si94": [11.04, 3.79, 2.47], "Si95": [9.5, 4.12, 7.27], "Si96": [10.74, 7.94, 1.47], "Si97": [8.37, 4.02, 1.38], "Si99": [3.5, 9.32, 9.27], "Si100": [4.48, 10.8, 2.34], "Si101": [5.11, 9.75, 6.89], "Si103": [3.37, 6.08, 3.47], "Si104": [0.31, 10.31, 4.82], "Si105": [3.93, 0.13, 10.72], "Si106": [8.41, 1.32, 11.47], "Si107": [2.0, 1.15, 4.24], "Si108": [10.54, 2.51, 9.65], "B109": [4.79, 1.3, 4.31]}}, {"charge": "+2", "unpaired_electrons": 1, "carriers": "some trapped elsewhere in the film", "formation_energy_in_r2scan_ev": -2.77, "correction_included_in_hse06_ev": 1.16, "bonds_of_the_added_B": "O at 1.35, O at 1.36, O at 1.37 Å", "atoms_with_most_spin": [{"atom": "Hf7", "spin": 0.55, "from_the_added_atom_angstrom": 5.7, "bonds": "O at 2.06, O at 2.14, O at 2.15, O at 2.24, O at 2.37, O at 2.42 Å"}], "other_minima": [{"uncorrected_energy_over_this_in_hse06_ev": 0.31, "unpaired_electrons": 1}, {"uncorrected_energy_over_this_in_hse06_ev": 0.69, "unpaired_electrons": 1, "carriers": "on or beside the defect"}], "unpaired_electrons_tried_in_either_method": [1], "starts": {"HSE06": 3, "r²SCAN": 23}, "largest_force_ev_per_angstrom": 0.032, "relaxed_positions_of_atoms_that_moved_over_0.15_angstrom": {"Hf4": [8.28, 3.64, 4.64], "Hf6": [1.95, 8.42, 2.52], "Hf7": [10.83, 1.62, 6.16], "Hf9": [7.17, 6.92, 11.32], "Hf10": [7.29, 0.11, 5.21], "Hf12": [0.98, 1.48, 0.73], "Hf13": [2.37, 6.14, 8.42], "Hf15": [5.89, 5.16, 6.76], "Hf16": [1.59, 0.66, 8.4], "Hf17": [9.48, 0.7, 2.94], "Hf18": [4.87, 1.73, 7.18], "O19": [6.62, 9.45, 6.15], "O20": [5.44, -0.17, 6.64], "O21": [5.98, 5.25, 8.71], "O22": [7.01, 1.4, 10.83], "O23": [5.82, 9.8, 2.26], "O24": [10.68, 7.29, 11.38], "O27": [6.84, 6.82, 5.97], "O29": [10.07, 3.52, 5.88], "O30": [5.72, 1.67, 5.2], "O31": [7.55, 4.35, 2.69], "O32": [2.51, 10.42, 8.58], "O33": [4.49, 3.64, 6.59], "O34": [4.95, 9.23, 8.43], "O36": [4.99, 11.74, 3.63], "O37": [11.08, 6.71, 5.47], "O39": [0.66, 3.33, 1.25], "O41": [4.07, 6.44, 6.76], "O43": [3.47, 4.98, 9.56], "O44": [3.94, 9.97, 10.7], "O45": [4.75, 1.0, 9.6], "O46": [4.02, 9.04, 6.01], "O47": [4.99, 6.3, 3.42], "O48": [0.56, 9.3, 3.61], "O49": [2.95, 7.83, 9.34], "O51": [5.42, 6.09, 11.09], "O52": [6.49, 4.51, 4.88], "O53": [10.06, 2.71, 8.12], "O54": [4.33, 0.23, 0.88], "O55": [0.74, 8.55, 0.97], "O57": [1.13, 2.29, 4.85], "O58": [3.25, 9.85, 2.61], "O59": [7.32, 7.07, 1.93], "O60": [10.9, 0.54, 1.58], "O63": [3.51, 1.76, 4.46], "O64": [2.84, 1.74, 7.32], "O67": [1.76, 4.74, 7.05], "O68": [7.95, 4.97, 0.07], "O69": [8.14, 10.64, 3.91], "O70": [2.61, 6.56, 2.18], "O71": [0.53, 1.96, 9.6], "O72": [9.55, 1.44, 10.36], "O73": [8.84, 0.27, 6.42], "O75": [10.52, 3.95, 10.31], "O76": [2.45, 0.64, 10.59], "O78": [10.16, 2.67, 3.35], "O79": [10.77, 11.49, 4.78], "O81": [8.16, 11.41, 1.5], "O82": [11.4, 0.21, 7.67], "O83": [8.08, 1.67, 4.23], "O84": [1.71, 11.23, 5.0], "O85": [9.94, 4.55, 1.59], "O86": [8.35, 2.45, 1.19], "O88": [11.51, 4.9, 3.62], "O89": [7.88, 4.03, 6.8], "O90": [1.91, 1.1, 2.44], "Si92": [7.66, 8.2, 5.74], "Si93": [10.53, 6.12, 4.09], "Si94": [11.03, 3.8, 2.54], "Si97": [8.41, 4.08, 1.35], "Si99": [3.51, 9.3, 9.26], "Si100": [4.55, 10.74, 2.37], "Si101": [5.17, 9.69, 6.93], "Si103": [3.4, 6.08, 3.49], "Si104": [0.33, 10.36, 4.76], "Si105": [3.98, 0.09, 10.75], "Si106": [8.45, 1.35, 11.52], "Si107": [2.02, 1.17, 4.02], "Si108": [10.57, 2.49, 9.7], "B109": [4.78, 1.27, 4.3]}}, {"charge": "+1", "unpaired_electrons": 0, "carriers": "on or beside the defect", "lowest_of_the_charges_tried_at_fermi_levels": "above 3.41 eV", "formation_energy_in_r2scan_ev": -1.14, "correction_included_in_hse06_ev": 0.25, "bonds_of_the_added_B": "O at 1.33, O at 1.41, Si at 2.02 Å", "unpaired_electrons_tried_in_either_method": [0, 2], "starts": {"HSE06": 1, "r²SCAN": 37}, "largest_force_ev_per_angstrom": 0.037, "relaxed_positions_of_atoms_that_moved_over_0.15_angstrom": {"Hf7": [10.42, 1.48, 5.51], "Hf11": [2.7, 3.66, 5.86], "Hf12": [1.14, 1.47, 1.06], "Hf16": [1.52, 0.74, 7.57], "Hf18": [5.2, 1.96, 7.12], "O22": [7.12, 1.64, 10.83], "O23": [5.78, 9.84, 2.41], "O30": [6.74, 2.14, 5.85], "O33": [4.58, 3.82, 6.68], "O36": [5.83, 12.48, 3.79], "O44": [3.78, 10.2, 10.5], "O45": [4.83, 1.14, 9.56], "O48": [0.82, 9.18, 3.77], "O54": [4.54, 0.19, 0.77], "O57": [1.28, 2.21, 5.09], "O58": [3.23, 9.67, 2.18], "O60": [11.0, 0.42, 1.35], "O63": [3.73, 1.43, 4.35], "O64": [3.06, 1.85, 7.05], "O66": [5.3, 3.57, 10.66], "O73": [8.84, 0.24, 6.25], "O76": [2.59, 1.0, 10.88], "O77": [8.74, 8.73, 6.6], "O82": [11.2, 0.42, 7.09], "O84": [1.64, 11.18, 5.36], "O87": [6.45, 2.62, 8.46], "O89": [7.83, 4.47, 6.91], "O90": [1.84, 0.81, 2.74], "Si98": [5.96, 2.29, 9.95], "Si100": [4.42, 10.73, 2.33], "Si104": [0.34, 10.25, 4.82], "Si105": [4.01, 0.28, 10.72], "Si107": [2.14, 1.05, 4.28], "B109": [4.65, 0.73, 3.54]}}]}